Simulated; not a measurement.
{"material": "amorphous Si₄₅N₃₀C₂₅ at 2.381 g/cm³", "nominal_atomic_percent": {"C": 25.0, "N": 30.0, "Si": 45.0}, "how_its_cells_were_made": "Learned potentials (NEPs) cooled 6 melts of about 100 atoms (starting temperature 3500 to 4100 K) at 7.8 to 36 K/ps, at the stated density. Of several coolings of each, the amorphous one of lowest energy was annealed by the learned potential PET-MAD. The amorphous ones were 1 from NEP89 and 5 from the NEP fitted to PBEsol. VASP, in r²SCAN+rVV10 without spin, then relaxed each glass's atoms at 0 K. Springs hindered gas molecules from forming while it was hot. The density is an input. So fast a quench leaves far more dangling bonds than a real film has, and the composition may really crystallise or unmix.", "cell": "Number 2 of 6. One cell's values scatter about the glass's.", "atoms_in_the_cell": {"C": 25, "N": 30, "Si": 45}, "structure": {"method": "A learned potential's quench, last relaxed in r²SCAN+rVV10 by our DFT code.", "cubic_cell_side_angstrom": 11.144, "positions_angstrom": {"C": [[4.27, 8.77, 3.01], [7.25, 10.08, 7.08], [5.59, 5.28, 1.34], [2.96, 6.33, 4.88], [5.76, 3.86, 9.72], [6.96, 8.33, 1.46], [7.27, 3.92, 3.57], [0.36, 0.76, 4.41], [3.96, 1.54, 0.02], [1.98, 3.78, 0.33], [1.81, 9.15, 5.25], [3.78, 9.85, 9.36], [8.46, 10.88, 2.2], [9.75, 3.58, 4.61], [4.41, 7.03, 10.71], [5.82, 7.03, 5.5], [7.89, 10.34, 10.29], [4.35, 4.71, 7.06], [9.09, 6.38, 2.87], [10.02, 9.13, 3.84], [3.01, 10.38, 8.36], [7.64, 6.23, 10.87], [5.7, 6.8, 4.02], [8.71, 1.3, 2.47], [3.17, 0.42, 3.08]], "N": [[9.82, 1.44, 10.9], [3.09, 4.32, 11.08], [6.87, 9.43, 4.26], [5.57, 10.81, 0.81], [8.93, 8.1, 8.76], [9.17, 0.8, 7.99], [5.51, 1.64, 2.93], [1.2, 4.23, 3.42], [0.29, 10.72, 1.46], [4.17, 3.86, 3.65], [0.06, 6.37, 4.98], [8.73, 7.43, 5.95], [7.5, 3.03, 0.88], [10.09, 3.72, 1.7], [3.21, 2.01, 5.58], [8.72, 0.44, 5.05], [1.31, 3.53, 6.14], [7.43, 2.43, 6.37], [0.94, 0.88, 7.32], [4.42, 9.77, 5.69], [9.68, 8.52, 0.62], [7.02, 5.92, 7.92], [3.14, 2.46, 8.5], [10.39, 9.75, 6.7], [3.08, 6.02, 2.24], [1.39, 0.95, 10.17], [1.25, 1.98, 1.69], [6.2, 8.3, 9.11], [10.51, 10.45, 9.61], [3.74, 7.71, 7.53]], "Si": [[8.89, 8.8, 7.08], [9.01, 0.51, 9.68], [6.03, 6.99, 0.46], [4.2, 6.4, 6.36], [5.76, 4.7, 8.19], [9.7, 1.61, 4.13], [6.09, 9.18, 5.8], [1.39, 1.75, 5.77], [0.06, 10.0, 5.09], [3.17, 9.25, 6.82], [10.05, 9.73, 1.95], [0.04, 0.3, 10.97], [3.47, 9.92, 4.18], [4.03, 2.1, 3.99], [8.53, 7.22, 1.26], [8.37, 10.23, 3.97], [7.5, 7.06, 9.18], [5.7, 4.87, 3.14], [9.13, 2.4, 1.03], [9.34, 9.13, 10.13], [6.63, 9.99, 8.92], [3.13, 3.35, 6.87], [2.15, 1.92, 0.19], [3.9, 5.74, 0.71], [7.99, 0.84, 6.59], [4.59, 0.77, 1.73], [7.07, 2.39, 2.55], [1.28, 0.58, 2.7], [10.67, 11.07, 7.78], [2.18, 0.93, 8.58], [4.45, 8.04, 9.2], [0.28, 4.4, 4.96], [6.1, 8.39, 3.07], [4.18, 3.03, 9.95], [7.45, 6.18, 6.21], [7.93, 3.7, 5.39], [2.79, 4.9, 3.58], [7.18, 10.15, 0.92], [6.73, 4.44, 0.06], [4.8, 11.07, 10.38], [9.7, 7.28, 4.36], [9.08, 4.55, 3.04], [1.48, 7.3, 5.08], [0.69, 3.63, 1.86], [3.79, 7.11, 3.37]]}}, "density": {"method": "It's an input.", "g_per_cm3": 2.38}, "pressure": {"method": "The static pressure at that density, in r²SCAN+rVV10 by our DFT code.", "known_error": "It was within 1.5 GPa of VASP's in 19 films. It depends on the quench, and isn't a prediction of a deposited film's stress.", "caution": "Some of these results are doubtful; see the notes after them.", "gpa": -11.9, "notes_on_the_results": {"caution": ["At this density the quenched network is strongly stretched, so the values below aren't those of a film that is free of stress."]}}, "thermal_conductivity": {"method": "Calculated by the harmonic theory of Allen and Feldman, in r²SCAN+rVV10 without spin, by our plane-wave PAW DFT code. That relaxed the cell's atoms again at its volume, to 0.003 eV/Å, and found its force constants by perturbation theory, at 500 eV and the k-point (¼, ¼, ¼). They were interpolated to 4×4×4 wavevectors. The long-ranged forces of the Born charges are left out in this cell, where the filled and empty levels at that k-point, which may be a defect's, lie within 0.5 eV, and the levels there are smeared by 0.05 eV. A mode's diffusivity sums its couplings to the others by the heat flux, and we gave that sum's delta function a Gaussian's standard deviation of 1.7 meV, which is four spacings of the lower half of the modes. The modes have Bose–Einstein statistics, and the structure is frozen at every temperature. Anharmonicity, the long free paths of sound waves, any electrons' heat and a film's interfaces are left out.", "known_error": "It failed its check, and can read far too low. For 17 films of silicon nitride, silicon and carbon at room temperature, it gave a median 0.7 of the measured value, and 0.4 to 1.0 for eight in ten. It told them apart no better than one constant does. Hydrogenated silicon came out at a third of the measured value, and a bulk diamond-like carbon at under a tenth. Three carbon films read 0.8 to 1.5 at room temperature, and 0.4 to 0.9 at 100 K.", "cautions": ["Some of these results are doubtful; see the notes after them."], "at_300_k_w_per_m_k": 1.16, "along_x_y_and_z_at_300_k_w_per_m_k": [1.11, 1.1, 1.26], "by_temperature_w_per_m_k": {"100 K": 0.468, "150 K": 0.734, "200 K": 0.926, "250 K": 1.06, "300 K": 1.16, "400 K": 1.28, "500 K": 1.34, "600 K": 1.38}, "notes_on_the_results": {"cautions": ["In this cell, halving or doubling the Gaussian changes the value at 300 K by 10%.", "In this cell, halving or doubling the Gaussian changes the value at 100 K by 23%."]}}, "notes_on_the_results": {"remarks": ["The cells that count have small voids, as 3% of their volume lies over 2.5 Å from any atom."]}, "run_times": ["r²SCAN+rVV10 relaxation, perturbation theory and Allen–Feldman sums in our DFT code (100 atoms): 536 s on 16 vCPUs (AMD EPYC)."]}